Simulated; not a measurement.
{"material": "amorphous SiO₂/largely crystalline HfO₂ with an oxide layer of 75% Li and 25% Ca", "family": "dipole layers between amorphous silica and largely crystalline hafnia", "design": {"dopant": "Li", "codopant": "Ca", "share": 25}, "added_cations_1e14_per_cm2": {"Ca": 1.81, "Li": 5.44}, "method": "Learned potentials made this structure. NEP89 quenched the two films, and PET-MAD relaxed them, and then, with every mass set to 25 u, melted the middle of the stack at 5000 K, held it at 3200 K for 4.5 ps, cooled it to 1400 K in 9 ps and then to 100 K, and relaxed it. r²SCAN at 500 eV (PAW, Γ point, dipole correction) then relaxed it for up to 12 steps, towards 0.12 eV/Å. Atoms tagged 0 stayed where the potentials put them, and those tagged 2 moved as one body. The undoped stacks' and crystalline oxides' values were calculated beforehand in the DFT code, with the same PAW files. A threshold shift is the vacuum step of a blank, which is the same stack with a layer of HfO₂, less this stack's.", "check_against_measurements": "This method missed its check: for six elements, differences between mean shifts were 0.32 V off, where 0.25 was allowed and predicting no change gives 0.44. That supports a large change's direction, and not its size. The other quantities are unchecked. No measured shift was compared for Ca. No measured shift was compared for Li.", "limits": "There is no silicon channel, gate metal or fixed charge, and the layer was put at the interface by hand. The potentials have no explicit long-range electrostatics. PET-MAD's energies favour large dipoles more than r²SCAN's do, so it probably exaggerates differences between layers. The slab's free faces can set its gap. The melt's height is fixed by an assumed volume for each oxide, which the added thickness mostly repeats.", "note": "This is one small glass. Its step scatters from glass to glass by 0.6 to 1.2 V, depending on the layer, so only the mean of many is a prediction. A state's shares are as the DFT code divides it among the atoms, and another division would give other shares.", "zero_of_the_shifts": "The blank only adds HfO₂ to HfO₂, which should shift nothing, yet its vacuum step lies 0.26 ± 0.05 V from that of the stack with no layer, for an unknown cause. So the zero of these shifts is unsure by about that much, and those from the blank were mostly more negative than the measured ones.", "threshold_shift_of_all_cells_V": {"mean": -0.872, "standard_error": 0.086, "cells": 127, "mean_from_the_stack_with_no_layer": -0.613}, "r2SCAN": {"vacuum_step_hafnia_less_silica_eV": 0.208, "slab_gap_eV": 4.081, "highest_filled_state_shares": {"Si": 0.01, "O": 0.92, "Hf": 0.04, "Li": 0.03, "Ca": 0.0}, "lowest_empty_state_shares": {"Si": 0.25, "O": 0.7, "Hf": 0.0, "Li": 0.04, "Ca": 0.01}, "threshold_shift_V": -1.688, "largest_force_left_eV_per_angstrom": 0.086, "dopants": {"Ca": {"effective_coordination_number": 3.39, "oxygen_bond_angstrom": 2.204, "share_of_its_oxygens_on_Si": 0.57, "share_of_its_oxygens_on_Hf": 0.43}, "Li": {"effective_coordination_number": 3.12, "oxygen_bond_angstrom": 1.983, "share_of_its_oxygens_on_Si": 0.72, "share_of_its_oxygens_on_Hf": 0.5}}, "Si_O_Si_bridges": 42, "oxygens_on_one_Si": 12, "O_O_bonds": 0}, "structure_from_the_learned_potentials": {"cell_angstrom": [10.5, 10.5, 28.0], "elements": "Si O Si O O O O O O Si O O Si O O O Si O O O Si O O O Si O O O O O Si O Si Si Si Si Si Si O O O O O Si Si O O O Si O O Si O Si Si O O Si O Si O O O O Si O O O O O Si O O Hf O O O O O O O O Hf Hf O Hf O O Hf O O O O O O O O O Hf Hf Hf Hf Hf Hf Hf O Hf O O O O O Hf Hf Hf Hf O O O Hf O O O Hf O O O Hf O O O O O Hf Hf O O O O Hf O Hf O O Li Li O O Ca Li Ca O O Li O Li Li", "tags": "0010100110000100011111110000010100001110001101101101011001100100011011102112212211121121212121122212121112211112112122112222112222121221121212211111111111111", "positions_angstrom": [[4.132, 8.754, 6.006], [2.688, 8.373, 5.305], [8.384, 8.537, 13.881], [7.721, 10.191, 6.368], [7.98, 8.181, 12.33], [3.812, 10.216, 6.614], [1.936, 1.716, 6.125], [3.978, 2.772, 10.382], [5.652, 9.092, 10.483], [5.612, 3.394, 6.718], [0.353, 2.418, 8.215], [10.269, 0.332, 6.721], [8.254, 7.881, 8.542], [9.412, 2.589, 10.378], [8.756, 3.938, 7.977], [3.432, 5.638, 8.425], [9.342, 2.672, 8.808], [2.841, 2.91, 13.368], [1.811, 6.28, 12.528], [8.863, 2.118, 14.941], [4.138, 9.002, 10.962], [6.643, 3.444, 10.814], [6.999, 8.948, 14.633], [1.353, 6.265, 9.915], [0.407, 1.832, 6.676], [3.043, 1.366, 8.394], [9.001, 9.326, 8.525], [4.945, 4.82, 6.295], [0.233, 7.231, 5.626], [4.024, 8.679, 12.509], [9.237, 6.753, 6.065], [3.51, 7.856, 9.89], [8.638, 3.799, 6.35], [2.546, 6.866, 9.05], [3.883, 5.871, 6.87], [1.753, 7.31, 6.152], [0.8, 5.878, 11.408], [9.694, 3.424, 15.29], [3.342, 10.445, 10.614], [9.83, 2.774, 5.849], [2.514, 5.866, 5.974], [5.71, 3.415, 8.323], [9.779, 6.445, 11.466], [9.203, 6.272, 15.697], [7.04, 8.724, 6.149], [6.78, 0.53, 12.709], [0.424, 1.981, 12.558], [8.46, 1.379, 8.33], [5.579, 2.841, 9.824], [0.675, 4.231, 11.361], [4.424, 7.41, 6.895], [8.234, 6.855, 11.453], [5.634, 8.903, 5.344], [7.159, 4.092, 12.278], [10.056, 3.109, 11.774], [9.16, 6.843, 7.688], [8.917, 5.226, 5.637], [3.862, 1.193, 9.783], [7.803, 7.256, 9.921], [3.354, 1.25, 6.826], [6.888, 8.104, 7.67], [5.532, 1.193, 9.607], [7.098, 3.296, 6.053], [4.581, 2.198, 6.314], [8.854, 0.055, 7.48], [9.148, 7.235, 14.439], [0.486, 3.769, 14.342], [1.863, 7.658, 7.772], [7.246, 5.69, 11.923], [6.176, 3.758, 13.444], [1.389, 2.473, 13.843], [8.114, 7.74, 5.402], [9.157, 1.552, 22.641], [6.788, 1.673, 17.299], [7.975, 5.13, 19.05], [6.348, 1.549, 22.691], [9.158, 5.054, 22.639], [8.12, 8.524, 19.057], [1.418, 3.3, 20.88], [3.913, 8.55, 22.642], [5.226, 8.695, 18.174], [1.515, 8.635, 15.172], [1.58, 8.682, 17.073], [10.452, 10.298, 22.268], [8.724, 3.642, 12.514], [4.058, 3.299, 18.532], [3.908, 1.556, 22.637], [5.247, 5.07, 18.922], [7.785, 1.551, 21.168], [2.831, 10.374, 17.068], [3.949, 6.799, 20.682], [0.02, 1.603, 18.649], [9.164, 8.552, 22.642], [5.241, 1.433, 18.544], [5.407, 6.507, 16.805], [3.905, 5.054, 22.643], [6.347, 5.05, 22.692], [3.943, 3.307, 20.682], [6.589, 5.053, 17.455], [5.202, 6.8, 22.268], [7.596, 0.59, 14.412], [2.536, 5.052, 21.166], [9.357, 3.278, 18.622], [9.288, 6.87, 18.623], [4.204, 6.898, 18.424], [6.668, 3.301, 20.879], [10.455, 6.801, 22.264], [0.031, 5.048, 18.771], [6.005, 1.186, 15.522], [8.035, 1.551, 19.075], [0.017, 3.364, 16.766], [9.194, 3.299, 20.684], [1.489, 5.032, 17.399], [1.466, 1.488, 17.19], [7.785, 5.051, 21.168], [4.089, 10.226, 18.626], [9.197, 10.299, 20.684], [1.098, 5.051, 22.689], [8.1, 6.646, 16.866], [9.286, 10.256, 18.438], [1.098, 1.55, 22.695], [6.354, 8.552, 22.694], [6.671, 10.3, 20.876], [5.197, 3.301, 22.266], [5.388, 3.459, 16.925], [2.623, 6.748, 17.075], [6.673, 6.802, 20.881], [5.205, 10.299, 22.266], [1.421, 10.301, 20.88], [3.948, 10.297, 20.685], [0.051, 8.386, 18.425], [9.198, 6.802, 20.682], [2.636, 3.343, 16.991], [2.54, 8.552, 21.168], [2.534, 1.551, 21.169], [2.734, 1.629, 18.99], [2.742, 4.986, 19.0], [1.424, 6.802, 20.874], [0.249, 10.334, 16.936], [10.448, 3.299, 22.268], [7.97, 0.054, 16.966], [7.789, 8.551, 21.169], [1.104, 8.549, 22.691], [2.799, 8.549, 19.019], [5.908, 9.238, 12.911], [6.47, 8.247, 16.596], [0.09, 6.371, 16.52], [7.901, 3.36, 17.229], [4.689, 2.827, 14.686], [0.425, 10.189, 14.836], [2.851, 7.502, 13.938], [9.267, 9.868, 14.0], [8.81, 4.79, 15.225], [5.547, 7.827, 9.16], [1.402, 1.429, 15.081], [6.661, 0.106, 10.909], [2.742, 3.664, 11.693]]}, "structure_after_r2SCAN": {"cell_angstrom": [10.5, 10.5, 28.0], "elements": "Si O Si O O O O O O Si O O Si O O O Si O O O Si O O O Si O O O O O Si O Si Si Si Si Si Si O O O O O Si Si O O O Si O O Si O Si Si O O Si O Si O O O O Si O O O O O Si O O Hf O O O O O O O O Hf Hf O Hf O O Hf O O O O O O O O O Hf Hf Hf Hf Hf Hf Hf O Hf O O O O O Hf Hf Hf Hf O O O Hf O O O Hf O O O Hf O O O O O Hf Hf O O O O Hf O Hf O O Li Li O O Ca Li Ca O O Li O Li Li", "tags": "0010100110000100011111110000010100001110001101101101011001100100011011102112212211121121212121122212121112211112112122112222112222121221121212211111111111111", "positions_angstrom": [[4.132, 8.754, 6.006], [2.688, 8.373, 5.305], [8.135, 8.666, 13.897], [7.721, 10.191, 6.368], [7.896, 8.346, 12.299], [3.812, 10.216, 6.614], [1.936, 1.716, 6.125], [3.89, 2.82, 10.378], [5.57, 9.16, 10.576], [5.612, 3.394, 6.718], [0.353, 2.418, 8.215], [10.269, 0.332, 6.721], [8.254, 7.881, 8.542], [9.332, 2.638, 10.377], [8.756, 3.938, 7.977], [3.432, 5.638, 8.425], [9.342, 2.672, 8.808], [2.588, 3.014, 13.433], [1.722, 6.317, 12.566], [8.58, 2.242, 14.948], [4.036, 9.035, 10.986], [6.512, 3.611, 10.816], [6.718, 9.031, 14.608], [1.358, 6.28, 9.94], [0.407, 1.832, 6.676], [3.043, 1.366, 8.394], [9.001, 9.326, 8.525], [4.945, 4.82, 6.295], [0.233, 7.231, 5.626], [3.834, 8.707, 12.52], [9.237, 6.753, 6.065], [3.507, 7.886, 9.859], [8.638, 3.799, 6.35], [2.546, 6.866, 9.05], [3.883, 5.871, 6.87], [1.753, 7.31, 6.152], [0.721, 5.954, 11.424], [9.391, 3.553, 15.305], [3.255, 10.483, 10.619], [9.83, 2.774, 5.849], [2.514, 5.866, 5.974], [5.71, 3.415, 8.323], [9.734, 6.61, 11.454], [8.812, 6.381, 15.727], [7.04, 8.724, 6.149], [6.538, 0.666, 12.792], [0.219, 2.072, 12.607], [8.46, 1.379, 8.33], [5.5, 2.905, 9.843], [0.508, 4.318, 11.382], [4.424, 7.41, 6.895], [8.177, 6.991, 11.481], [5.634, 8.903, 5.344], [7.004, 4.247, 12.289], [9.888, 3.199, 11.796], [9.16, 6.843, 7.688], [8.917, 5.226, 5.637], [3.816, 1.227, 9.81], [7.75, 7.312, 9.922], [3.354, 1.25, 6.826], [6.888, 8.104, 7.67], [5.487, 1.25, 9.677], [7.098, 3.296, 6.053], [4.581, 2.198, 6.314], [8.854, 0.055, 7.48], [8.829, 7.33, 14.454], [0.219, 3.878, 14.391], [1.863, 7.658, 7.772], [7.176, 5.841, 11.956], [5.955, 3.975, 13.413], [1.135, 2.582, 13.918], [8.114, 7.74, 5.402], [8.68, 1.702, 22.682], [6.354, 1.833, 17.354], [7.51, 5.291, 19.086], [5.871, 1.7, 22.732], [8.681, 5.205, 22.679], [7.659, 8.666, 19.066], [0.941, 3.451, 20.92], [3.436, 8.701, 22.683], [4.78, 8.837, 18.248], [1.204, 8.766, 15.212], [1.158, 8.818, 17.119], [9.975, 10.449, 22.308], [8.545, 3.732, 12.502], [3.608, 3.438, 18.578], [3.431, 1.707, 22.678], [4.791, 5.2, 18.964], [7.308, 1.702, 21.209], [2.408, 10.508, 17.122], [3.472, 6.95, 20.723], [-0.437, 1.748, 18.685], [8.687, 8.703, 22.682], [4.78, 1.576, 18.563], [4.979, 6.665, 16.865], [3.428, 5.205, 22.683], [5.87, 5.2, 22.733], [3.466, 3.458, 20.723], [6.136, 5.193, 17.507], [4.725, 6.951, 22.309], [7.324, 0.699, 14.517], [2.06, 5.202, 21.207], [8.915, 3.424, 18.663], [8.829, 7.016, 18.666], [3.75, 7.036, 18.484], [6.191, 3.452, 20.919], [9.978, 6.951, 22.304], [-0.424, 5.185, 18.823], [5.69, 1.354, 15.527], [7.57, 1.696, 19.102], [-0.382, 3.505, 16.811], [8.717, 3.45, 20.725], [1.056, 5.177, 17.466], [1.051, 1.618, 17.26], [7.308, 5.202, 21.208], [3.647, 10.362, 18.683], [8.72, 10.45, 20.725], [0.621, 5.202, 22.73], [7.677, 6.746, 16.86], [8.853, 10.39, 18.467], [0.621, 1.7, 22.736], [5.877, 8.703, 22.734], [6.194, 10.45, 20.917], [4.72, 3.452, 22.306], [4.958, 3.594, 16.953], [2.204, 6.876, 17.122], [6.196, 6.953, 20.922], [4.728, 10.45, 22.307], [0.944, 10.452, 20.92], [3.471, 10.448, 20.726], [-0.401, 8.522, 18.461], [8.721, 6.953, 20.722], [2.199, 3.495, 17.066], [2.063, 8.703, 21.209], [2.057, 1.702, 21.209], [2.275, 1.769, 19.037], [2.292, 5.146, 19.059], [0.947, 6.953, 20.915], [-0.163, 10.464, 16.974], [9.971, 3.45, 22.309], [7.566, 0.213, 16.973], [7.312, 8.702, 21.21], [0.628, 8.7, 22.732], [2.343, 8.689, 19.049], [5.642, 9.383, 13.004], [6.112, 8.364, 16.726], [-0.328, 6.513, 16.584], [7.481, 3.511, 17.245], [4.468, 2.999, 14.663], [0.153, 10.32, 14.884], [2.584, 7.652, 14.014], [9.004, 9.992, 14.084], [8.494, 4.901, 15.201], [5.58, 7.913, 9.255], [1.107, 1.545, 15.147], [6.583, 0.167, 11.024], [2.595, 3.696, 11.734]]}, "run_times": ["melt and quench of 2 cells with the learned potential PET-MAD, 64 runs (157 atoms): 1,968 to 5,883 s each on 4 vCPUs (AMD EPYC, Intel Xeon).", "r²SCAN relaxation, 127 runs (157 atoms): 94 to 970 s each on 16 vCPUs (AMD EPYC, Intel Xeon).", "HSE06 single point, 4 runs (157 atoms): 369 to 795 s each on 16 vCPUs (AMD EPYC, Intel Xeon)."]}